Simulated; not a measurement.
{"formula": "CoGa3", "space_group": "P4_2/mnm", "property": "relaxed structure and ground state", "method": {"name": "revPBE", "program": "dft", "in_general": "The crystal is relaxed with density functional theory in a plane-wave PAW code, using revPBE, a GGA functional, with spin. DFT starts from a learned potential's guess (PET-MAD or PET-OMat) where that lies near the starting structure, and from the starting structure too where the guess goes far. A few collinear magnetic orders are tried wherever a moment survives, and the relaxation keeps the starting symmetry unless such an order lowers it. All this is at 0 K, for perfectly ordered crystals, without zero-point energy, spin–orbit coupling, a Hubbard U or long-range dispersion forces."}, "values": {"volume_Å3_per_atom": 16.21, "density_g_per_cm3": 6.87, "formation_energy_eV_per_atom": -0.241, "band_gap_eV": 0.0, "magnetic_order": "none"}, "structure": {"cell": {"a": 6.301, "c": 6.533}, "sites": [["Co", "4f", 0.1556, 0.1556, 0], ["Ga", "4c", 0, 0.5, 0], ["Ga", "8j", 0.3478, 0.3478, 0.2569]], "relaxed_in": "revPBE", "starting_structure": "a measured one from the Crystallography Open Database", "before_relaxation": {"space_group": "P4_2/mnm", "cell": {"a": 6.23, "c": 6.431}, "sites": [["Co", "4f", 0.1538, 0.1538, 0], ["Ga", "4c", 0, 0.5, 0], ["Ga", "8j", 0.348, 0.348, 0.2546]]}}, "measured": ["Measured at an unlisted temperature: a = 6.230 Å and c = 6.431 Å (Journal of Solid State Chemistry 164, 100, 2002; COD 1536084). The relaxed volume is 3.9% larger. In the measured cell, the relaxed fractional coordinates put every atom within 0.02 Å of its measured place."], "notes_on_the_results": {"notes": ["Relaxed CoGa₃: space group P4_2/mnm, 16 atoms in the primitive cell, 16.21 Å³ per atom, 6.87 g/cm³", "Neighbours: Co has 8 Ga (2 at 2.38, 2 at 2.40 and 4 at 2.51 Å) and 1 Co at 2.77 Å. Ga1 has 2 Co at 2.38 Å (180° apart) and 8 Ga (4 at 2.87 and 4 at 2.92 Å). Ga2 has 3 Co (1 at 2.40 and 2 at 2.51 Å) and 5 Ga (1 at 2.71, 2 at 2.87 and 2 at 2.92 Å).", "Formation energy: −0.241 eV per atom, from ferromagnetic hcp Co (space group P6_3/mmc) and α-Ga (space group Cmce).", "Magnetism: no moments. No lower state came from starting with parallel or opposed spins.", "Band gap (revPBE): none, as the valence and conduction bands overlap, by at least 0.61 eV. The density of states at the Fermi level, averaged over about 0.1 eV, is 0.23 per eV per atom."]}, "run_times": {"this_calculation": ["revPBE single point, 11 runs: from 13 s (16 atoms, 128 k-points, spin-polarised, light settings) to 81 s (32 atoms, 4×4×4 k-mesh, spin-polarised, light settings) on 4 vCPUs (AMD EPYC), summing to 6.2 min.", "revPBE relaxation (16 atoms, 150 k-points, 5 steps): 28 s on 4 vCPUs (AMD EPYC).", "revPBE single point with band energies, 2 runs (16 atoms, 192 k-points): 10 s (bands at 108 k-points) and 24 s (bands at 286 k-points) on 16 vCPUs.", "revPBE single point with band energies, 2 runs (16 atoms, 192 k-points): 18 s (bands at 28 k-points) and 20 s (bands at 37 k-points) on 4 vCPUs (AMD EPYC).", "Together these used 38 vCPU-minutes."]}}